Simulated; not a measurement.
{"formula": "TlCeZnSe3", "space_group": "Cmcm", "property": "relaxed structure and formation energy", "method": {"name": "r²SCAN+rVV10", "program": "our DFT code", "known_error": "On compounds with a large volume per atom in our tests, it missed measured formation enthalpies by 0.06 eV per atom and volumes by 1.7% on average. Its competing phases and elements may have used any of our builds. Put on one zero, their energies agreed within 0.13 meV per atom in nine of ten, but about one magnetic run in fifty ended in another state."}, "notes": ["A learned potential took the relaxation's first steps, and DFT finished it. No distortion of lower symmetry was looked for, except any that an order of spins or orbitals brings, so the crystal may be unstable against one.", "The values with spin–orbit coupling rest on a further run, with no atom moved and the spins started along c. All the others leave it out. In our tests on six compounds, our DFT code and VASP differed by 0.01 eV per atom on average in the coupling's effect on the formation energy.", "The hull is built from a list of measured and predicted phases of these elements, in the same method. Most of those were relaxed by a learned potential and then loosely by DFT, which in a few left the potential's cell as it was.", "Without spin–orbit coupling, which lowers free atoms of Tl, Pb, Bi and Po, the cohesive energy is too high.", "A label such as Se1 counts that element's sites, in the structure's order.", "Our list of phases has no other structure of this formula, so none was compared.", "r²SCAN leaves the 4f electron of trivalent Ce at the Fermi level, which can make an insulator a metal. A partly filled 4f shell has several states in r²SCAN, and a calculation can end in one that is up to 0.1 eV per atom above the lowest.", "Its gap is called direct or indirect in the zone of the magnetic cell, which is twice as large as the crystal's primitive cell and folds its bands.", "r²SCAN+rVV10 can choose the wrong magnetic order, or give one to a crystal that really has none.", "The moment on Ce is the spin alone, without the orbital moment, which opposes the spin and is usually larger."], "caution": "Some of these results are doubtful; see the notes after them.", "structure": {"cell": {"a": 4.215, "b": 14.224, "c": 11.293}, "sites": [["Tl", "4c", 0, 0.2507, 0.25], ["Ce", "4a", 0, 0, 0], ["Zn", "4c", 0, 0.5387, 0.25], ["Se", "4c", 0, 0.9349, 0.25], ["Se", "8f", 0, 0.3654, 0.5715]], "relaxed_in": "r²SCAN+rVV10", "before_relaxation": {"source": "a calculated one from the Open Quantum Materials Database", "space_group": "Cmcm", "cell": {"a": 4.253, "b": 14.678, "c": 11.473}, "sites": [["Tl", "4c", 0, 0.2498, 0.25], ["Ce", "4a", 0, 0, 0], ["Zn", "4c", 0, 0.5382, 0.25], ["Se", "4c", 0, 0.9349, 0.25], ["Se", "8f", 0, 0.3668, 0.5731]]}}, "values": {"formation_energy_eV_per_atom": -1.292, "energy_above_hull_meV_per_atom": 36, "cohesive_energy_eV_per_atom": 4.04, "band_gap_eV": 1.0, "gap_is_direct": true, "least_direct_gap_eV": 1.0, "density_g_per_cm3": 6.35, "volume_Å3_per_atom": 28.21, "magnetic_order": "antiferromagnetic", "kind_of_order_is_decided_in_this_method": false, "net_moment_μB_per_formula_unit": 0.0, "formation_energy_with_spin_orbit_eV_per_atom": -1.263, "band_gap_with_spin_orbit_eV": 0.93, "dimensions_of_bonding": 3, "is_polar": false, "nearest_neighbours_Å": {"Zn–Se": 2.43, "Ce–Se": 2.96, "Tl–Se": 3.35}, "neighbours": {"Tl": "8 Se (4 at 3.35, 2 at 3.36 and 2 at 3.98 Å) and 2 Zn at 3.68 Å [1 more Se at 4.49 Å]", "Ce": "6 Se (4 at 2.96 and 2 at 2.97 Å) [CeSe₆ octahedron, angles 87 to 93°]", "Zn": "4 Se (2 at 2.43 and 2 at 2.57 Å) [ZnSe₄ tetrahedron]", "Se1": "2 Zn at 2.57 Å (110° apart), 2 Ce at 2.97 Å and 2 Tl at 3.36 Å", "Se2": "1 Zn at 2.43 Å, 2 Ce at 2.96 Å and 3 Tl (2 at 3.35 and 1 at 3.98 Å)"}, "shortest_distances_of_other_pairs_Å": {"Ce–Zn": 3.57}, "lowest_mixture_of_other_formulas": [{"formula": "TlCeSe2", "space_group": "R-3m", "share_of_atoms": 0.667, "formation_energy_eV_per_atom": -1.577, "structure_is_by_analogy": true}, {"formula": "ZnSe", "space_group": "F-43m", "share_of_atoms": 0.333, "formation_energy_eV_per_atom": -0.828, "structure_is_from": "the Materials Project"}], "energy_above_that_mixture_meV_per_atom": 36}, "notes_on_the_results": {"notes": ["Through its 8 Se, Tl shares faces with 2 Tl, edges with 4 Tl, 6 Ce and 3 Zn, and corners with 4 Ce and 4 Zn. Through its 6 Se, Ce shares edges with 6 Tl, 2 Ce and 4 Zn, and corners with 4 Tl and 2 Ce (Ce–Se–Ce 144°). Through its 4 Se, Zn shares edges with 3 Tl and 4 Ce, and corners with 4 Tl and 2 Zn (Zn–Se–Zn 110°).", "The formation energy is relative to hcp Tl, fcc Ce, hcp Zn and trigonal Se.", "The magnetic order is undecided, since the lowest states are too close to rank with confidence.", "The gap depends on the order: in r²SCAN+rVV10 and on the same k-points, another state, with a net moment of 1.0 μB per formula unit, has a gap that is 0.10 eV narrower.", "Beside the open 4f shell of trivalent Ce, the gap in r²SCAN+rVV10 usually opens at the 4f levels, and one of this size was typically a third of HSE06's in our tests."]}, "run_times": {"relaxation_and_ground_state": ["The learned potential PET-MAD, first guess at the structure, which DFT may not use (12 atoms): 11 s on 4 vCPUs (AMD EPYC).", "Our DFT code, r²SCAN+rVV10 single point, 3 runs (12 atoms, spin-polarised): from 27 s (48 k-points, light settings) to 49 s (24 k-points) on 4 vCPUs (AMD EPYC), summing to 1.8 min.", "Our DFT code, r²SCAN+rVV10 single point, 6 runs (spin-polarised): from 14 s (12 atoms, 48 k-points, light settings) to 47 s (24 atoms, 24 k-points, light settings) on 16 vCPUs, summing to 3.0 min.", "Our DFT code, r²SCAN+rVV10 relaxation, 3 runs (12 atoms, spin-polarised): from 46 s (108 k-points, 2 steps) to 2.1 min (81 k-points, 9 steps) on 16 vCPUs, summing to 4.0 min.", "Our DFT code, r²SCAN+rVV10 single point (12 atoms, 48 k-points, light settings): 6 s on 4 vCPUs (AMD EPYC).", "Our DFT code, r²SCAN+rVV10 single point, 3 runs (24 atoms, 24 k-points, spin-polarised, light settings): 10 to 14 s each on 16 vCPUs (AMD EPYC), summing to 34 s.", "Our DFT code, r²SCAN+rVV10 relaxation (24 atoms, 72 k-points, spin-polarised, 2 steps): 35 s on 16 vCPUs (AMD EPYC).", "Our DFT code, r²SCAN+rVV10 single point with band energies, 3 runs (24 atoms, spin-polarised): from 15 s (12 k-points, bands at 15 k-points) to 54 s (72 k-points, bands at 63 k-points) on 16 vCPUs (AMD EPYC), summing to 2.0 min.", "Our DFT code, r²SCAN+rVV10+SOC single point with band energies (24 atoms, 12 k-points, bands at 15 k-points): 57 s on 16 vCPUs (AMD EPYC).", "Together these used 3.1 vCPU-hours."]}}